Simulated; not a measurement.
{"formula": "V3PdAu", "space_group": "I4mm", "property": "magnetic moments under pressure", "method": {"name": "r²SCAN, from cells of slightly less and more volume with the shape and atoms relaxed, at 0 K", "program": "dft", "known_error": "In our tests of r²SCAN on three strongly magnetic metals, the net moment's fall with pressure was within 12% of the measured one in two of them, but three times too small in YFe₂, and in 29 crystals whose d ln m/d ln V was 1 or more, another meta-GGA found no magnetic order in half, and typically differed by a factor of two in the rest."}, "notes": ["r²SCAN can give V, Cr or Mn moments that are too large, or that the real metal lacks, and may then make it far too soft. In one test, on ten metals in which a third or more of the atoms were of those elements and had at least 1 μB, three bulk moduli were 24 to 43% below the measured ones, and the rest within 18%.", "The values leave out spin–orbit coupling."], "caution": "The crystal's structure or ground state is in some doubt; see the notes after the results.", "values": {"log_moment_slope_with_log_volume": 4.33, "hydrostatic_bulk_modulus_GPa": 154}, "structure": {"cell": {"a": 3.056, "c": 15.635}, "sites": [["V", "2a", 0, 0, 0], ["V", "2a", 0, 0, 0.1799], ["V", "2a", 0, 0, 0.5888], ["Pd", "2a", 0, 0, 0.775], ["Au", "2a", 0, 0, 0.3945]], "relaxed_in": "r²SCAN", "starting_structure": "a calculated one from the Open Quantum Materials Database"}, "ground_state": {"method": "r²SCAN", "program": "dft", "energy_above_hull_meV_per_atom": 0, "magnetic_order": "antiferromagnetic"}, "notes_on_the_results": {"notes": ["With 2% less and more volume (steps of 0.02 in ln V), and the shape and atoms relaxed, in the same magnetic order, the pressure changes by +3.23 and −2.94 GPa, which is a bulk modulus of 154 GPa. Each 1% of volume changes a by 0.36% and c by 0.28%.", "The integral of the spin density's size, which is 0.69 μB per atom, changes by −9.13% when squeezed and by +8.18% when stretched, so d ln m/d ln V is 4.33.", "The remaining notes are on the crystal's structure and ground state.", "Only some starts reach its moments, and DFT often gives such a metal moments that the real one lacks, so this one's may not be real."]}, "run_times": {"this_property": ["r²SCAN relaxation in a fixed cell, 8 runs (10 atoms, 576 k-points, spin-polarised): from 35 s to 46 s (both of those: 3 steps) on 16 vCPUs (AMD EPYC), summing to 5.6 min."]}}